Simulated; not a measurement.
{"material": "amorphous Si₀.₇Hf₀.₃O₁.₇₁N₀.₁₉ on GaN", "family": "amorphous insulators on GaN and silicon carbide", "design": {"channel": "GaN", "host": "Si", "guest": "Hf", "share": 0.3, "nitrogen": 0.1}, "what": "one periodic stack of amorphous Si₀.₇Hf₀.₃O₁.₇₁N₀.₁₉ and GaN(0001), with two interfaces", "formula": "Ga120Hf12H18N128O77Si28", "method": "Quenched from the melt with the learned potential PET-MAD, and partly relaxed in r²SCAN with the channel's inner planes held. The barriers use this stack's line-up, HSE06 edges for the channel, and dielectric-dependent PBE0 edges for the vibrating glass. The channel is two mirrored halves, whose backs are capped with hydrogen and face each other across a gap.", "check_against_measurements": {"summary": "Barriers for holes were compared with 18 photoemission values from three groups, mostly of simple oxides on GaN. A change of insulator within one group's values was 0.63 eV off, against 1.03 eV for predicting no change, but among the metal oxides alone it was hardly better than predicting no change. Barriers for electrons failed the same check (1.6 eV off, no better than no change), and oxynitrides, the interface's own dipole and the other properties are unchecked.", "properties": {"barrier for holes": {"bar": "missed, with an error in a change of 0.63 eV, where 0.5 was allowed and predicting no change gives 1.03", "least_change_taken_as_resolved": "0.65 eV"}}, "failed": {"barrier for electrons": "an error in a change of 1.63 eV, against a bar of 0.50 and 1.60 for predicting no change"}}, "known_limit": "Against 12 measured cases on GaN and SiC, ten of this method's conduction edges were within about 0.8 eV, as often high as low. MgO's was about 3 eV too low, and that of an oxide of Al and Ti 1.5 eV too high. So a change in the barrier for electrons between insulators was no better than predicting none.", "caveats": ["By our own rule, a cell is partly crystallised if its cations' strongest Bragg peak is over half a perfect crystal's. Glassy ones have 0.15 to 0.4 of it, and some lie between.", "The hybrid's gaps of these glasses can miss those of real films by about 2 eV either way. Silica's is 9.9 eV against a measured 8.9 (Afanas'ev and Stesmans, 2000), and MgO's barriers on GaN are 2.3 eV for holes and 0.1 for electrons, against a measured 1.2 and 2.8 (Supardan and colleagues, 2019)."], "against_photoemission": "This very pair wasn't compared. In the check's SiO₂ on GaN, the barrier for holes is within 0.1 eV of the median of 2 series of measurements (whose values span 1.2 eV). Nitrogen moves the valence edge, and this design may miss by another amount.", "quench_ps": 13.8, "partly_crystallised": false, "strongest_bragg_peak_of_the_cations": 0.224, "barriers_ev": {"electrons": 4.098, "holes": 0.338}, "r2scan_gap_at_one_k_point_ev": 0.574, "largest_force_left_ev_angstrom": 0.073, "structure_from_learned_potential": {"lattice_angstrom": [[9.567, 5.524, 0.0], [-9.567, 5.524, 0.0], [0.0, 0.0, 46.876]], "sites_fractional": [["Ga", 0.9992, 0.4974, 0.5989], ["Ga", 0.1678, 0.8339, 0.5928], ["Ga", 0.9993, 0.0009, 0.5994], ["Ga", 0.1655, 0.3337, 0.5946], ["Ga", 0.3297, 0.6738, 0.6025], ["Ga", 0.333, 0.1719, 0.5996], ["Ga", 0.5025, 0.5003, 0.5965], ["Ga", 0.6582, 0.8253, 0.5958], ["Ga", 0.511, 0.001, 0.5989], ["Ga", 0.6647, 0.3305, 0.5968], ["Ga", 0.8373, 0.6719, 0.6014], ["Ga", 0.83, 0.1666, 0.5965], ["N", 0.1641, 0.6658, 0.5848], ["N", 0.3385, 0.004, 0.5883], ["N", 0.1672, 0.1651, 0.5843], ["N", 0.3358, 0.5074, 0.5869], ["N", 0.4932, 0.8289, 0.5837], ["N", 0.4961, 0.3329, 0.5837], ["N", 0.6699, 0.6643, 0.5844], ["N", 0.8294, 0.9951, 0.5856], ["N", 0.666, 0.1678, 0.5828], ["N", 0.8334, 0.5028, 0.5867], ["N", 0.0022, 0.836, 0.5846], ["N", 0.9998, 0.3346, 0.5823], ["Ga", 0.1667, 0.6647, 0.5428], ["Ga", 0.336, 0.0022, 0.5433], ["Ga", 0.1667, 0.1658, 0.5428], ["Ga", 0.3343, 0.5026, 0.5436], ["Ga", 0.4982, 0.8323, 0.5429], ["Ga", 0.4994, 0.3332, 0.5425], ["Ga", 0.6678, 0.6663, 0.5428], ["Ga", 0.8332, 0.9997, 0.5433], ["Ga", 0.6668, 0.1668, 0.5422], ["Ga", 0.8338, 0.5009, 0.544], ["Ga", 0.9986, 0.8333, 0.5427], ["Ga", 0.9993, 0.3336, 0.542], ["N", 0.0, 0.5, 0.5295], ["N", 0.1667, 0.8333, 0.5295], ["N", 0.0, 0.0, 0.5295], ["N", 0.1667, 0.3333, 0.5295], ["N", 0.3333, 0.6667, 0.5295], ["N", 0.3333, 0.1667, 0.5295], ["N", 0.5, 0.5, 0.5295], ["N", 0.6667, 0.8333, 0.5295], ["N", 0.5, 0.0, 0.5295], ["N", 0.6667, 0.3333, 0.5295], ["N", 0.8333, 0.6667, 0.5295], ["N", 0.8333, 0.1667, 0.5295], ["Ga", 0.0, 0.5, 0.4877], ["Ga", 0.1667, 0.8333, 0.4877], ["Ga", 0.0, 0.0, 0.4877], ["Ga", 0.1667, 0.3333, 0.4877], ["Ga", 0.3333, 0.6667, 0.4877], ["Ga", 0.3333, 0.1667, 0.4877], ["Ga", 0.5, 0.5, 0.4877], ["Ga", 0.6667, 0.8333, 0.4877], ["Ga", 0.5, 0.0, 0.4877], ["Ga", 0.6667, 0.3333, 0.4877], ["Ga", 0.8333, 0.6667, 0.4877], ["Ga", 0.8333, 0.1667, 0.4877], ["N", 0.1667, 0.6667, 0.4741], ["N", 0.3333, 1.0, 0.4741], ["N", 0.1667, 0.1667, 0.4741], ["N", 0.3333, 0.5, 0.4741], ["N", 0.5, 0.8333, 0.4741], ["N", 0.5, 0.3333, 0.4741], ["N", 0.6667, 0.6667, 0.4741], ["N", 0.8333, 1.0, 0.4741], ["N", 0.6667, 0.1667, 0.4741], ["N", 0.8333, 0.5, 0.4741], ["N", 0.0, 0.8333, 0.4741], ["N", 1.0, 0.3333, 0.4741], ["Ga", 0.1667, 0.6667, 0.4323], ["Ga", 0.3333, 1.0, 0.4323], ["Ga", 0.1667, 0.1667, 0.4323], ["Ga", 0.3333, 0.5, 0.4323], ["Ga", 0.5, 0.8333, 0.4323], ["Ga", 0.5, 0.3333, 0.4323], ["Ga", 0.6667, 0.6667, 0.4323], ["Ga", 0.8333, 1.0, 0.4323], ["Ga", 0.6667, 0.1667, 0.4323], ["Ga", 0.8333, 0.5, 0.4323], ["Ga", 0.0, 0.8333, 0.4323], ["Ga", 1.0, 0.3333, 0.4323], ["N", 0.0, 0.5, 0.4187], ["N", 0.1667, 0.8333, 0.4187], ["N", 0.0, 0.0, 0.4187], ["N", 0.1667, 0.3333, 0.4187], ["N", 0.3333, 0.6667, 0.4187], ["N", 0.3333, 0.1667, 0.4187], ["N", 0.5, 0.5, 0.4187], ["N", 0.6667, 0.8333, 0.4187], ["N", 0.5, 0.0, 0.4187], ["N", 0.6667, 0.3333, 0.4187], ["N", 0.8333, 0.6667, 0.4187], ["N", 0.8333, 0.1667, 0.4187], ["Ga", 0.0, 0.5, 0.3769], ["Ga", 0.1667, 0.8333, 0.3769], ["Ga", 0.0, 0.0, 0.3769], ["Ga", 0.1667, 0.3333, 0.3769], ["Ga", 0.3333, 0.6667, 0.3769], ["Ga", 0.3333, 0.1667, 0.3769], ["Ga", 0.5, 0.5, 0.3769], ["Ga", 0.6667, 0.8333, 0.3769], ["Ga", 0.5, 0.0, 0.3769], ["Ga", 0.6667, 0.3333, 0.3769], ["Ga", 0.8333, 0.6667, 0.3769], ["Ga", 0.8333, 0.1667, 0.3769], ["N", 0.1667, 0.6667, 0.3633], ["N", 0.3333, 1.0, 0.3633], ["N", 0.1667, 0.1667, 0.3633], ["N", 0.3333, 0.5, 0.3633], ["N", 0.5, 0.8333, 0.3633], ["N", 0.5, 0.3333, 0.3633], ["N", 0.6667, 0.6667, 0.3633], ["N", 0.8333, 1.0, 0.3633], ["N", 0.6667, 0.1667, 0.3633], ["N", 0.8333, 0.5, 0.3633], ["N", 0.0, 0.8333, 0.3633], ["N", 1.0, 0.3333, 0.3633], ["H", 0.3333, 1.0, 0.3415], ["H", 0.1667, 0.1667, 0.3415], ["H", 0.3333, 0.5, 0.3415], ["H", 0.5, 0.8333, 0.3415], ["H", 0.6667, 0.6667, 0.3415], ["H", 0.6667, 0.1667, 0.3415], ["H", 0.8333, 0.5, 0.3415], ["H", 0.0, 0.8333, 0.3415], ["H", 1.0, 0.3333, 0.3415], ["Ga", 0.0101, 0.5048, 0.9973], ["Ga", 0.1681, 0.8365, 0.0017], ["Ga", 0.0053, 1.0, 0.9975], ["Ga", 0.1667, 0.3294, 0.9989], ["Ga", 0.3293, 0.673, 0.0017], ["Ga", 0.3367, 0.1653, 0.9999], ["Ga", 0.4985, 0.4943, 0.0022], ["Ga", 0.6621, 0.8289, 0.004], ["Ga", 0.5104, 0.9993, 0.9986], ["Ga", 0.6701, 0.3343, 0.0003], ["Ga", 0.8358, 0.6708, 0.0012], ["Ga", 0.8294, 0.1634, 0.0052], ["N", 0.1655, 0.6696, 0.0157], ["N", 0.3431, 0.0012, 0.0127], ["N", 0.169, 0.1654, 0.0131], ["N", 0.3334, 0.5022, 0.012], ["N", 0.5014, 0.8333, 0.0154], ["N", 0.5025, 0.3329, 0.015], ["N", 0.6631, 0.6632, 0.0148], ["N", 0.8338, 0.9966, 0.0122], ["N", 0.6677, 0.1689, 0.015], ["N", 0.8394, 0.5027, 0.0118], ["N", 0.9994, 0.8366, 0.0145], ["N", 0.9991, 0.331, 0.0129], ["Ga", 0.166, 0.667, 0.0562], ["Ga", 0.3352, 0.0004, 0.0549], ["Ga", 0.1671, 0.1664, 0.0548], ["Ga", 0.3332, 0.5004, 0.055], ["Ga", 0.4996, 0.8338, 0.0565], ["Ga", 0.5002, 0.3327, 0.056], ["Ga", 0.6662, 0.6655, 0.0565], ["Ga", 0.8348, 0.9993, 0.0559], ["Ga", 0.6654, 0.1668, 0.0563], ["Ga", 0.8349, 0.5003, 0.0545], ["Ga", 0.0002, 0.8343, 0.0556], ["Ga", 0.0013, 0.335, 0.0554], ["N", 0.0, 0.5, 0.0691], ["N", 0.1667, 0.8333, 0.0691], ["N", 0.0, 0.0, 0.0691], ["N", 0.1667, 0.3333, 0.0691], ["N", 0.3333, 0.6667, 0.0691], ["N", 0.3333, 0.1667, 0.0691], ["N", 0.5, 0.5, 0.0691], ["N", 0.6667, 0.8333, 0.0691], ["N", 0.5, 0.0, 0.0691], ["N", 0.6667, 0.3333, 0.0691], ["N", 0.8333, 0.6667, 0.0691], ["N", 0.8333, 0.1667, 0.0691], ["Ga", 0.0, 0.5, 0.1108], ["Ga", 0.1667, 0.8333, 0.1108], ["Ga", 0.0, 0.0, 0.1108], ["Ga", 0.1667, 0.3333, 0.1108], ["Ga", 0.3333, 0.6667, 0.1108], ["Ga", 0.3333, 0.1667, 0.1108], ["Ga", 0.5, 0.5, 0.1108], ["Ga", 0.6667, 0.8333, 0.1108], ["Ga", 0.5, 0.0, 0.1108], ["Ga", 0.6667, 0.3333, 0.1108], ["Ga", 0.8333, 0.6667, 0.1108], ["Ga", 0.8333, 0.1667, 0.1108], ["N", 0.1667, 0.6667, 0.1245], ["N", 0.3333, 1.0, 0.1245], ["N", 0.1667, 0.1667, 0.1245], ["N", 0.3333, 0.5, 0.1245], ["N", 0.5, 0.8333, 0.1245], ["N", 0.5, 0.3333, 0.1245], ["N", 0.6667, 0.6667, 0.1245], ["N", 0.8333, 1.0, 0.1245], ["N", 0.6667, 0.1667, 0.1245], ["N", 0.8333, 0.5, 0.1245], ["N", 0.0, 0.8333, 0.1245], ["N", 1.0, 0.3333, 0.1245], ["Ga", 0.1667, 0.6667, 0.1662], ["Ga", 0.3333, 1.0, 0.1662], ["Ga", 0.1667, 0.1667, 0.1662], ["Ga", 0.3333, 0.5, 0.1662], ["Ga", 0.5, 0.8333, 0.1662], ["Ga", 0.5, 0.3333, 0.1662], ["Ga", 0.6667, 0.6667, 0.1662], ["Ga", 0.8333, 1.0, 0.1662], ["Ga", 0.6667, 0.1667, 0.1662], ["Ga", 0.8333, 0.5, 0.1662], ["Ga", 0.0, 0.8333, 0.1662], ["Ga", 1.0, 0.3333, 0.1662], ["N", 0.0, 0.5, 0.1799], ["N", 0.1667, 0.8333, 0.1799], ["N", 0.0, 0.0, 0.1799], ["N", 0.1667, 0.3333, 0.1799], ["N", 0.3333, 0.6667, 0.1799], ["N", 0.3333, 0.1667, 0.1799], ["N", 0.5, 0.5, 0.1799], ["N", 0.6667, 0.8333, 0.1799], ["N", 0.5, 0.0, 0.1799], ["N", 0.6667, 0.3333, 0.1799], ["N", 0.8333, 0.6667, 0.1799], ["N", 0.8333, 0.1667, 0.1799], ["Ga", 0.0, 0.5, 0.2216], ["Ga", 0.1667, 0.8333, 0.2216], ["Ga", 0.0, 0.0, 0.2216], ["Ga", 0.1667, 0.3333, 0.2216], ["Ga", 0.3333, 0.6667, 0.2216], ["Ga", 0.3333, 0.1667, 0.2216], ["Ga", 0.5, 0.5, 0.2216], ["Ga", 0.6667, 0.8333, 0.2216], ["Ga", 0.5, 0.0, 0.2216], ["Ga", 0.6667, 0.3333, 0.2216], ["Ga", 0.8333, 0.6667, 0.2216], ["Ga", 0.8333, 0.1667, 0.2216], ["N", 0.1667, 0.6667, 0.2353], ["N", 0.3333, 1.0, 0.2353], ["N", 0.1667, 0.1667, 0.2353], ["N", 0.3333, 0.5, 0.2353], ["N", 0.5, 0.8333, 0.2353], ["N", 0.5, 0.3333, 0.2353], ["N", 0.6667, 0.6667, 0.2353], ["N", 0.8333, 1.0, 0.2353], ["N", 0.6667, 0.1667, 0.2353], ["N", 0.8333, 0.5, 0.2353], ["N", 0.0, 0.8333, 0.2353], ["N", 1.0, 0.3333, 0.2353], ["H", 0.3333, 1.0, 0.257], ["H", 0.1667, 0.1667, 0.257], ["H", 0.3333, 0.5, 0.257], ["H", 0.5, 0.8333, 0.257], ["H", 0.6667, 0.6667, 0.257], ["H", 0.6667, 0.1667, 0.257], ["H", 0.8333, 0.5, 0.257], ["H", 0.0, 0.8333, 0.257], ["H", 1.0, 0.3333, 0.257], ["O", 0.0202, 0.0109, 0.6379], ["O", 0.852, 0.2124, 0.7577], ["N", 0.8864, 0.226, 0.8701], ["O", 0.4526, 0.7811, 0.798], ["O", 0.0267, 0.3302, 0.7962], ["Si", 0.7439, 0.0485, 0.7545], ["O", 0.4425, 0.8096, 0.855], ["Si", 0.7266, 0.1991, 0.8809], ["O", 0.5368, 0.4892, 0.6388], ["O", 0.5942, 0.0015, 0.6325], ["O", 0.1792, 0.3416, 0.8747], ["O", 0.6489, 0.0844, 0.8535], ["Hf", 0.9733, 0.9403, 0.858], ["Si", 0.6497, 0.9946, 0.9335], ["N", 0.5559, 0.3937, 0.7846], ["O", 0.2739, 0.8207, 0.9063], ["O", 0.0553, 0.1127, 0.7799], ["Si", 0.8932, 0.6698, 0.8363], ["O", 0.2313, 0.6114, 0.8281], ["O", 0.2803, 0.3069, 0.6933], ["O", 0.8111, 0.3928, 0.7802], ["O", 0.5942, 0.9993, 0.7683], ["Si", 0.5477, 0.624, 0.6587], ["O", 0.016, 0.1344, 0.9069], ["O", 0.9529, 0.8271, 0.8244], ["O", 0.3315, 0.0709, 0.7861], ["N", 0.6412, 0.0955, 0.9087], ["O", 0.7835, 0.9731, 0.9349], ["O", 0.4962, 0.7564, 0.7426], ["O", 0.7997, 0.7013, 0.9643], ["Si", 0.8642, 0.6593, 0.725], ["Si", 0.8641, 0.7099, 0.9052], ["Si", 0.1276, 0.6499, 0.8105], ["O", 0.2343, 0.645, 0.6966], ["Hf", 0.2461, 0.2378, 0.853], ["O", 0.8553, 0.2083, 0.6337], ["O", 0.8056, 0.9423, 0.7545], ["Hf", 0.1582, 0.6511, 0.7358], ["O", 0.0546, 0.2029, 0.7262], ["O", 0.6381, 0.3363, 0.7356], ["Si", 0.1451, 0.4484, 0.9424], ["O", 0.7299, 0.0487, 0.7186], ["Hf", 0.899, 0.252, 0.713], ["O", 0.5599, 0.6999, 0.9564], ["Si", 0.5247, 0.2702, 0.8829], ["O", 0.888, 0.7169, 0.8707], ["Hf", 0.0176, 0.9964, 0.743], ["O", 0.2365, 0.1388, 0.7378], ["O", 0.826, 0.091, 0.8126], ["Si", 0.506, 0.3271, 0.6507], ["Si", 0.2264, 0.2747, 0.7258], ["O", 0.5404, 0.47, 0.9599], ["Si", 0.6169, 0.9077, 0.6549], ["O", 0.5432, 0.3329, 0.6837], ["Si", 0.9934, 0.1726, 0.8031], ["O", 0.1665, 0.3371, 0.9603], ["O", 0.6071, 0.2903, 0.6335], ["Si", 0.9627, 0.4001, 0.7728], ["O", 0.0504, 0.1383, 0.8337], ["O", 0.5179, 0.8406, 0.9199], ["O", 0.47, 0.3472, 0.8604], ["O", 0.135, 0.3132, 0.6333], ["Hf", 0.3492, 0.2527, 0.7756], ["O", 0.9335, 0.8807, 0.9087], ["O", 0.0241, 0.6978, 0.7216], ["O", 0.0189, 0.2806, 0.6772], ["Si", 0.4276, 0.7082, 0.9413], ["Si", 0.401, 0.7025, 0.8283], ["N", 0.3081, 0.8368, 0.7562], ["Hf", 0.1363, 0.7188, 0.9366], ["O", 0.1701, 0.0521, 0.8685], ["O", 0.3665, 0.1944, 0.9618], ["O", 0.0408, 0.3804, 0.9152], ["O", 0.3198, 0.3144, 0.8141], ["O", 0.0142, 0.0234, 0.9592], ["Si", 0.5123, 0.308, 0.9486], ["O", 0.4724, 0.6052, 0.8308], ["O", 0.3399, 0.2186, 0.6408], ["Si", 0.0303, 0.2732, 0.8907], ["O", 0.313, 0.3854, 0.7501], ["Si", 0.0005, 0.33, 0.6454], ["O", 0.3092, 0.728, 0.6388], ["O", 0.5045, 0.3155, 0.9146], ["O", 0.1476, 0.8497, 0.9639], ["O", 0.7734, 0.9616, 0.6679], ["Si", 0.7936, 0.08, 0.8466], ["Hf", 0.6392, 0.8277, 0.7126], ["Si", 0.2321, 0.9082, 0.7779], ["O", 0.6978, 0.6333, 0.9143], ["O", 0.9924, 0.605, 0.832], ["O", 0.6194, 0.0113, 0.9667], ["O", 0.5974, 0.7626, 0.6344], ["Hf", 0.1437, 0.18, 0.6652], ["O", 0.7752, 0.3066, 0.6927], ["Hf", 0.447, 0.9349, 0.8848], ["O", 0.9494, 0.6475, 0.9195], ["Si", 0.4574, 0.8414, 0.7664], ["O", 0.7818, 0.5445, 0.7002], ["N", 0.5035, 0.8358, 0.6819], ["Si", 0.6551, 0.628, 0.9475], ["Si", 0.685, 0.3765, 0.7025], ["O", 0.0885, 0.8884, 0.7632], ["O", 0.047, 0.0131, 0.6911], ["O", 0.6912, 0.3251, 0.878], ["Si", 0.9418, 0.0074, 0.9293], ["O", 0.3562, 0.7558, 0.9654], ["N", 0.0824, 0.5368, 0.9604], ["Si", 0.6989, 0.4278, 0.7654], ["O", 0.6469, 0.3077, 0.9616], ["O", 0.8576, 0.723, 0.6385], ["Hf", 0.5345, 0.4718, 0.8229], ["O", 0.3841, 0.5701, 0.664], ["O", 0.7882, 0.5936, 0.7551], ["Hf", 0.876, 0.8506, 0.6699], ["O", 0.7981, 0.949, 0.8602], ["O", 0.0058, 0.4286, 0.7366], ["O", 0.4338, 0.1059, 0.877], ["N", 0.0843, 0.5756, 0.7782], ["O", 0.0262, 0.4819, 0.6371], ["O", 0.7345, 0.5635, 0.8297], ["N", 0.6608, 0.6944, 0.6846], ["Si", 0.3457, 0.6953, 0.6712], ["O", 0.8686, 0.8073, 0.7177], ["O", 0.1992, 0.8196, 0.8078], ["O", 0.304, 0.5646, 0.9281]]}, "structure_after_r2scan": {"lattice_angstrom": [[9.567, 5.524, 0.0], [-9.567, 5.524, 0.0], [0.0, 0.0, 46.876]], "sites_fractional": [["Ga", 0.9984, 0.4961, 0.5992], ["Ga", 0.1673, 0.8322, 0.594], ["Ga", 0.9992, 0.9994, 0.5997], ["Ga", 0.1643, 0.3322, 0.5953], ["Ga", 0.3292, 0.6727, 0.6026], ["Ga", 0.3324, 0.1712, 0.6001], ["Ga", 0.5019, 0.4991, 0.5971], ["Ga", 0.6573, 0.8243, 0.5965], ["Ga", 0.5102, 0.9995, 0.5993], ["Ga", 0.6637, 0.3291, 0.5972], ["Ga", 0.8359, 0.6702, 0.6014], ["Ga", 0.8291, 0.1652, 0.5969], ["N", 0.1633, 0.6645, 0.5848], ["N", 0.338, 0.0029, 0.5883], ["N", 0.1668, 0.1644, 0.5844], ["N", 0.3352, 0.5058, 0.587], ["N", 0.493, 0.8279, 0.5837], ["N", 0.4955, 0.3323, 0.5837], ["N", 0.6684, 0.6633, 0.5845], ["N", 0.8288, 0.994, 0.5857], ["N", 0.6653, 0.1665, 0.5829], ["N", 0.8326, 0.5012, 0.5866], ["N", 0.002, 0.8345, 0.5848], ["N", 0.9991, 0.3334, 0.5824], ["Ga", 0.1665, 0.6648, 0.5431], ["Ga", 0.3358, 0.0021, 0.5438], ["Ga", 0.1667, 0.1658, 0.5432], ["Ga", 0.3342, 0.5023, 0.5441], ["Ga", 0.4984, 0.8322, 0.5431], ["Ga", 0.4992, 0.3332, 0.5428], ["Ga", 0.6676, 0.6661, 0.5431], ["Ga", 0.833, 0.9995, 0.5437], ["Ga", 0.6668, 0.1668, 0.5425], ["Ga", 0.8337, 0.5008, 0.5443], ["Ga", 0.9988, 0.8333, 0.5431], ["Ga", 0.9994, 0.3336, 0.5423], ["N", 0.0, 0.5, 0.5295], ["N", 0.1667, 0.8333, 0.5295], ["N", 0.0, 0.0, 0.5295], ["N", 0.1667, 0.3333, 0.5295], ["N", 0.3333, 0.6667, 0.5295], ["N", 0.3333, 0.1667, 0.5295], ["N", 0.5, 0.5, 0.5295], ["N", 0.6667, 0.8333, 0.5295], ["N", 0.5, 0.0, 0.5295], ["N", 0.6667, 0.3333, 0.5295], ["N", 0.8333, 0.6667, 0.5295], ["N", 0.8333, 0.1667, 0.5295], ["Ga", 0.0, 0.5, 0.4877], ["Ga", 0.1667, 0.8333, 0.4877], ["Ga", 0.0, 0.0, 0.4877], ["Ga", 0.1667, 0.3333, 0.4877], ["Ga", 0.3333, 0.6667, 0.4877], ["Ga", 0.3333, 0.1667, 0.4877], ["Ga", 0.5, 0.5, 0.4877], ["Ga", 0.6667, 0.8333, 0.4877], ["Ga", 0.5, 0.0, 0.4877], ["Ga", 0.6667, 0.3333, 0.4877], ["Ga", 0.8333, 0.6667, 0.4877], ["Ga", 0.8333, 0.1667, 0.4877], ["N", 0.1667, 0.6667, 0.4741], ["N", 0.3333, 1.0, 0.4741], ["N", 0.1667, 0.1667, 0.4741], ["N", 0.3333, 0.5, 0.4741], ["N", 0.5, 0.8333, 0.4741], ["N", 0.5, 0.3333, 0.4741], ["N", 0.6667, 0.6667, 0.4741], ["N", 0.8333, 1.0, 0.4741], ["N", 0.6667, 0.1667, 0.4741], ["N", 0.8333, 0.5, 0.4741], ["N", 0.0, 0.8333, 0.4741], ["N", 1.0, 0.3333, 0.4741], ["Ga", 0.1667, 0.6667, 0.4323], ["Ga", 0.3333, 1.0, 0.4323], ["Ga", 0.1667, 0.1667, 0.4323], ["Ga", 0.3333, 0.5, 0.4323], ["Ga", 0.5, 0.8333, 0.4323], ["Ga", 0.5, 0.3333, 0.4323], ["Ga", 0.6667, 0.6667, 0.4323], ["Ga", 0.8333, 1.0, 0.4323], ["Ga", 0.6667, 0.1667, 0.4323], ["Ga", 0.8333, 0.5, 0.4323], ["Ga", 0.0, 0.8333, 0.4323], ["Ga", 1.0, 0.3333, 0.4323], ["N", 0.0, 0.5, 0.4187], ["N", 0.1667, 0.8333, 0.4187], ["N", 0.0, 0.0, 0.4187], ["N", 0.1667, 0.3333, 0.4187], ["N", 0.3333, 0.6667, 0.4187], ["N", 0.3333, 0.1667, 0.4187], ["N", 0.5, 0.5, 0.4187], ["N", 0.6667, 0.8333, 0.4187], ["N", 0.5, 0.0, 0.4187], ["N", 0.6667, 0.3333, 0.4187], ["N", 0.8333, 0.6667, 0.4187], ["N", 0.8333, 0.1667, 0.4187], ["Ga", 0.0, 0.5, 0.3769], ["Ga", 0.1667, 0.8333, 0.3769], ["Ga", 0.0, 0.0, 0.3769], ["Ga", 0.1667, 0.3333, 0.3769], ["Ga", 0.3333, 0.6667, 0.3769], ["Ga", 0.3333, 0.1667, 0.3769], ["Ga", 0.5, 0.5, 0.3769], ["Ga", 0.6667, 0.8333, 0.3769], ["Ga", 0.5, 0.0, 0.3769], ["Ga", 0.6667, 0.3333, 0.3769], ["Ga", 0.8333, 0.6667, 0.3769], ["Ga", 0.8333, 0.1667, 0.3769], ["N", 0.1667, 0.6667, 0.3633], ["N", 0.3333, 1.0, 0.3633], ["N", 0.1667, 0.1667, 0.3633], ["N", 0.3333, 0.5, 0.3633], ["N", 0.5, 0.8333, 0.3633], ["N", 0.5, 0.3333, 0.3633], ["N", 0.6667, 0.6667, 0.3633], ["N", 0.8333, 1.0, 0.3633], ["N", 0.6667, 0.1667, 0.3633], ["N", 0.8333, 0.5, 0.3633], ["N", 0.0, 0.8333, 0.3633], ["N", 1.0, 0.3333, 0.3633], ["H", 0.3333, 1.0, 0.3415], ["H", 0.1667, 0.1667, 0.3415], ["H", 0.3333, 0.5, 0.3415], ["H", 0.5, 0.8333, 0.3415], ["H", 0.6667, 0.6667, 0.3415], ["H", 0.6667, 0.1667, 0.3415], ["H", 0.8333, 0.5, 0.3415], ["H", 0.0, 0.8333, 0.3415], ["H", 1.0, 0.3333, 0.3415], ["Ga", 0.0104, 0.5044, 0.9969], ["Ga", 0.1674, 0.8362, 0.0012], ["Ga", 0.0043, 0.9998, 0.9973], ["Ga", 0.1647, 0.3287, 0.9986], ["Ga", 0.3284, 0.6738, 0.0016], ["Ga", 0.3361, 0.166, 0.9995], ["Ga", 0.4983, 0.4954, 0.002], ["Ga", 0.6602, 0.8274, 0.0021], ["Ga", 0.5097, 0.9987, 0.9988], ["Ga", 0.6691, 0.3349, 0.0002], ["Ga", 0.8357, 0.6711, 0.0015], ["Ga", 0.8243, 0.1598, 0.0033], ["N", 0.165, 0.6699, 0.0157], ["N", 0.3422, 0.0017, 0.0125], ["N", 0.1685, 0.1656, 0.0131], ["N", 0.3322, 0.5023, 0.012], ["N", 0.5018, 0.8333, 0.0155], ["N", 0.5018, 0.3339, 0.015], ["N", 0.6627, 0.6636, 0.0149], ["N", 0.8323, 0.9953, 0.012], ["N", 0.6664, 0.1697, 0.0151], ["N", 0.8395, 0.5029, 0.0119], ["N", 0.9999, 0.8373, 0.0145], ["N", 0.9959, 0.3285, 0.0124], ["Ga", 0.1658, 0.6671, 0.056], ["Ga", 0.3352, 0.0004, 0.0546], ["Ga", 0.167, 0.1664, 0.0546], ["Ga", 0.333, 0.5004, 0.0548], ["Ga", 0.5, 0.8338, 0.0563], ["Ga", 0.5001, 0.3328, 0.0558], ["Ga", 0.6661, 0.666, 0.0562], ["Ga", 0.8342, 0.999, 0.0552], ["Ga", 0.6657, 0.1671, 0.0561], ["Ga", 0.8351, 0.5003, 0.0544], ["Ga", 0.0003, 0.8345, 0.0555], ["Ga", 0.0001, 0.334, 0.0548], ["N", 0.0, 0.5, 0.0691], ["N", 0.1667, 0.8333, 0.0691], ["N", 0.0, 0.0, 0.0691], ["N", 0.1667, 0.3333, 0.0691], ["N", 0.3333, 0.6667, 0.0691], ["N", 0.3333, 0.1667, 0.0691], ["N", 0.5, 0.5, 0.0691], ["N", 0.6667, 0.8333, 0.0691], ["N", 0.5, 0.0, 0.0691], ["N", 0.6667, 0.3333, 0.0691], ["N", 0.8333, 0.6667, 0.0691], ["N", 0.8333, 0.1667, 0.0691], ["Ga", 0.0, 0.5, 0.1108], ["Ga", 0.1667, 0.8333, 0.1108], ["Ga", 0.0, 0.0, 0.1108], ["Ga", 0.1667, 0.3333, 0.1108], ["Ga", 0.3333, 0.6667, 0.1108], ["Ga", 0.3333, 0.1667, 0.1108], ["Ga", 0.5, 0.5, 0.1108], ["Ga", 0.6667, 0.8333, 0.1108], ["Ga", 0.5, 0.0, 0.1108], ["Ga", 0.6667, 0.3333, 0.1108], ["Ga", 0.8333, 0.6667, 0.1108], ["Ga", 0.8333, 0.1667, 0.1108], ["N", 0.1667, 0.6667, 0.1245], ["N", 0.3333, 1.0, 0.1245], ["N", 0.1667, 0.1667, 0.1245], ["N", 0.3333, 0.5, 0.1245], ["N", 0.5, 0.8333, 0.1245], ["N", 0.5, 0.3333, 0.1245], ["N", 0.6667, 0.6667, 0.1245], ["N", 0.8333, 1.0, 0.1245], ["N", 0.6667, 0.1667, 0.1245], ["N", 0.8333, 0.5, 0.1245], ["N", 0.0, 0.8333, 0.1245], ["N", 1.0, 0.3333, 0.1245], ["Ga", 0.1667, 0.6667, 0.1662], ["Ga", 0.3333, 1.0, 0.1662], ["Ga", 0.1667, 0.1667, 0.1662], ["Ga", 0.3333, 0.5, 0.1662], ["Ga", 0.5, 0.8333, 0.1662], ["Ga", 0.5, 0.3333, 0.1662], ["Ga", 0.6667, 0.6667, 0.1662], ["Ga", 0.8333, 1.0, 0.1662], ["Ga", 0.6667, 0.1667, 0.1662], ["Ga", 0.8333, 0.5, 0.1662], ["Ga", 0.0, 0.8333, 0.1662], ["Ga", 1.0, 0.3333, 0.1662], ["N", 0.0, 0.5, 0.1799], ["N", 0.1667, 0.8333, 0.1799], ["N", 0.0, 0.0, 0.1799], ["N", 0.1667, 0.3333, 0.1799], ["N", 0.3333, 0.6667, 0.1799], ["N", 0.3333, 0.1667, 0.1799], ["N", 0.5, 0.5, 0.1799], ["N", 0.6667, 0.8333, 0.1799], ["N", 0.5, 0.0, 0.1799], ["N", 0.6667, 0.3333, 0.1799], ["N", 0.8333, 0.6667, 0.1799], ["N", 0.8333, 0.1667, 0.1799], ["Ga", 0.0, 0.5, 0.2216], ["Ga", 0.1667, 0.8333, 0.2216], ["Ga", 0.0, 0.0, 0.2216], ["Ga", 0.1667, 0.3333, 0.2216], ["Ga", 0.3333, 0.6667, 0.2216], ["Ga", 0.3333, 0.1667, 0.2216], ["Ga", 0.5, 0.5, 0.2216], ["Ga", 0.6667, 0.8333, 0.2216], ["Ga", 0.5, 0.0, 0.2216], ["Ga", 0.6667, 0.3333, 0.2216], ["Ga", 0.8333, 0.6667, 0.2216], ["Ga", 0.8333, 0.1667, 0.2216], ["N", 0.1667, 0.6667, 0.2353], ["N", 0.3333, 1.0, 0.2353], ["N", 0.1667, 0.1667, 0.2353], ["N", 0.3333, 0.5, 0.2353], ["N", 0.5, 0.8333, 0.2353], ["N", 0.5, 0.3333, 0.2353], ["N", 0.6667, 0.6667, 0.2353], ["N", 0.8333, 1.0, 0.2353], ["N", 0.6667, 0.1667, 0.2353], ["N", 0.8333, 0.5, 0.2353], ["N", 0.0, 0.8333, 0.2353], ["N", 1.0, 0.3333, 0.2353], ["H", 0.3333, 1.0, 0.257], ["H", 0.1667, 0.1667, 0.257], ["H", 0.3333, 0.5, 0.257], ["H", 0.5, 0.8333, 0.257], ["H", 0.6667, 0.6667, 0.257], ["H", 0.6667, 0.1667, 0.257], ["H", 0.8333, 0.5, 0.257], ["H", 0.0, 0.8333, 0.257], ["H", 1.0, 0.3333, 0.257], ["O", 0.0203, 0.0053, 0.638], ["O", 0.8461, 0.2008, 0.758], ["N", 0.8866, 0.2274, 0.8708], ["O", 0.4468, 0.776, 0.7984], ["O", 0.0225, 0.3247, 0.7964], ["Si", 0.733, 0.0402, 0.7534], ["O", 0.4452, 0.8077, 0.8556], ["Si", 0.728, 0.2023, 0.8819], ["O", 0.5328, 0.4855, 0.6391], ["O", 0.5937, 0.9977, 0.6325], ["O", 0.1793, 0.338, 0.8732], ["O", 0.6465, 0.083, 0.8554], ["Hf", 0.9669, 0.9346, 0.8557], ["Si", 0.6581, 0.0006, 0.9342], ["N", 0.5557, 0.3908, 0.7847], ["O", 0.2804, 0.8165, 0.9071], ["O", 0.0307, 0.0963, 0.7789], ["Si", 0.8846, 0.6596, 0.8366], ["O", 0.2285, 0.6118, 0.8295], ["O", 0.2774, 0.2992, 0.6931], ["O", 0.8077, 0.385, 0.7806], ["O", 0.5859, 0.9918, 0.7682], ["Si", 0.5426, 0.6201, 0.6591], ["O", 0.0219, 0.1447, 0.9085], ["O", 0.9362, 0.8126, 0.8231], ["O", 0.3261, 0.0659, 0.786], ["N", 0.6456, 0.1019, 0.9104], ["O", 0.7899, 0.9766, 0.9359], ["O", 0.4825, 0.7462, 0.7426], ["O", 0.8011, 0.7006, 0.9648], ["Si", 0.8642, 0.652, 0.7251], ["Si", 0.8637, 0.7151, 0.9049], ["Si", 0.1242, 0.6475, 0.8111], ["O", 0.2285, 0.6384, 0.6961], ["Hf", 0.2401, 0.229, 0.8514], ["O", 0.8529, 0.2071, 0.634], ["O", 0.7866, 0.9264, 0.7517], ["Hf", 0.1585, 0.6447, 0.7363], ["O", 0.0508, 0.1977, 0.7257], ["O", 0.6363, 0.33, 0.7357], ["Si", 0.1513, 0.4518, 0.9422], ["O", 0.7181, 0.0446, 0.7178], ["Hf", 0.8943, 0.2464, 0.7137], ["O", 0.5674, 0.7104, 0.9588], ["Si", 0.5212, 0.268, 0.883], ["O", 0.884, 0.715, 0.8707], ["Hf", 0.011, 0.9879, 0.7423], ["O", 0.2298, 0.1314, 0.7377], ["O", 0.8169, 0.0882, 0.8135], ["Si", 0.503, 0.3235, 0.6511], ["Si", 0.222, 0.268, 0.7256], ["O", 0.5388, 0.4749, 0.9597], ["Si", 0.614, 0.9042, 0.6555], ["O", 0.5403, 0.3273, 0.684], ["Si", 0.9814, 0.1648, 0.8025], ["O", 0.1628, 0.3342, 0.9601], ["O", 0.6056, 0.2897, 0.6336], ["Si", 0.9617, 0.3986, 0.7735], ["O", 0.044, 0.1317, 0.8325], ["O", 0.5263, 0.8454, 0.9209], ["O", 0.4621, 0.3378, 0.86], ["O", 0.1307, 0.3101, 0.6336], ["Hf", 0.3523, 0.2492, 0.7746], ["O", 0.9357, 0.8856, 0.9083], ["O", 0.0234, 0.6887, 0.7222], ["O", 0.0147, 0.2784, 0.6777], ["Si", 0.4335, 0.7161, 0.9424], ["Si", 0.3979, 0.6992, 0.8289], ["N", 0.3015, 0.833, 0.7563], ["Hf", 0.1353, 0.7185, 0.9359], ["O", 0.1627, 0.0433, 0.867], ["O", 0.3678, 0.198, 0.9617], ["O", 0.0545, 0.3939, 0.9139], ["O", 0.3177, 0.307, 0.8129], ["O", 0.0196, 0.0226, 0.9592], ["Si", 0.5125, 0.313, 0.9482], ["O", 0.4685, 0.6008, 0.8312], ["O", 0.3381, 0.2154, 0.6406], ["Si", 0.0348, 0.278, 0.8904], ["O", 0.3101, 0.38, 0.7496], ["Si", 0.9975, 0.3288, 0.646], ["O", 0.3055, 0.7267, 0.6384], ["O", 0.505, 0.3211, 0.9144], ["O", 0.1482, 0.8484, 0.9636], ["O", 0.7711, 0.9559, 0.6678], ["Si", 0.7909, 0.0799, 0.8476], ["Hf", 0.6313, 0.8197, 0.7138], ["Si", 0.2252, 0.9028, 0.778], ["O", 0.6976, 0.6424, 0.9147], ["O", 0.9881, 0.6, 0.8327], ["O", 0.6314, 0.017, 0.9681], ["O", 0.5935, 0.7586, 0.6346], ["Hf", 0.135, 0.1739, 0.666], ["O", 0.7738, 0.3024, 0.6923], ["Hf", 0.4532, 0.935, 0.8853], ["O", 0.9476, 0.6516, 0.9197], ["Si", 0.4487, 0.8346, 0.7668], ["O", 0.7805, 0.5389, 0.7002], ["N", 0.4983, 0.8326, 0.682], ["Si", 0.6571, 0.6332, 0.948], ["Si", 0.6832, 0.371, 0.7026], ["O", 0.082, 0.8828, 0.7632], ["O", 0.0388, 0.0074, 0.6915], ["O", 0.6881, 0.3247, 0.8783], ["Si", 0.948, 0.0121, 0.9292], ["O", 0.3611, 0.7645, 0.966], ["N", 0.0888, 0.5403, 0.9605], ["Si", 0.6976, 0.422, 0.7655], ["O", 0.6477, 0.3148, 0.9616], ["O", 0.8512, 0.7163, 0.6385], ["Hf", 0.5291, 0.4662, 0.8228], ["O", 0.3788, 0.5669, 0.6634], ["O", 0.7879, 0.587, 0.7552], ["Hf", 0.8697, 0.8413, 0.6705], ["O", 0.7965, 0.9492, 0.8612], ["O", 0.0012, 0.4216, 0.7374], ["O", 0.4312, 0.102, 0.8791], ["N", 0.083, 0.5719, 0.7789], ["O", 0.023, 0.4803, 0.6374], ["O", 0.7257, 0.5482, 0.8318], ["N", 0.6551, 0.6893, 0.6852], ["Si", 0.3411, 0.6928, 0.671], ["O", 0.8679, 0.7986, 0.7175], ["O", 0.193, 0.8168, 0.8083], ["O", 0.3155, 0.5675, 0.9304]]}, "definitions": "The barrier for holes is the channel's valence edge less the insulator's, and that for electrons is the insulator's conduction edge less the channel's. By our own rule, the glass's valence edge passes over one filled level for every 20 anions, which in oxides usually puts it 0.2 to 0.7 eV under the highest, and with nitrogen can put it further. Its conduction edge passes over up to as many empty levels that are spread over fewer than ten atoms.", "run_times": ["r²SCAN and HSE06 on the channel's crystal (4 atoms): 11 s on 16 vCPUs (Intel Xeon).", "melt, quench and vibrations of the glass with PET-MAD, 6 runs (116 atoms): 943 to 2,788 s each on 4 vCPUs (AMD EPYC, Intel Xeon).", "r²SCAN relaxation of the glass in the DFT code, 6 runs (116 atoms): 164 to 532 s each on 16 vCPUs (AMD EPYC, Intel Xeon).", "levels of the glass in the DFT code, once with HSE06 and twice with dielectric-dependent PBE0, 6 runs (116 atoms): 365 to 622 s each on 16 vCPUs (AMD EPYC, Intel Xeon).", "melt and quench of the insulator on the channel with PET-MAD, 10 runs (293 atoms): 816 to 1,824 s each on 16 vCPUs (AMD EPYC, Intel Xeon).", "r²SCAN relaxation of the stack in the DFT code, 10 runs (383 atoms): 462 to 1,471 s each on 16 vCPUs (Intel Xeon)."]}